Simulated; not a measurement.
{"formula": "GeSi", "space_group": "F-43m", "property": "a dopant's or impurity's charge states, levels and formation energy", "of": {"defect": "La on Si's site"}, "series": ["Guests on Si's site in GeSi (F-43m)", "La on Si's site in different crystals"], "results": {"r²SCAN": {"method": {"name": "r²SCAN supercell at one k-point, searched from several starting structures in PBEsol, corrected for its size, and set against HSE06's band edges, with the energies of the states that are stable or nearly so from a larger supercell of 128 atoms at four k-points", "program": "VASP 6.6.1 for the supercells and the alignment of the band edges, and our DFT code for the host's permittivities, gap in HSE06 and competing phases, with our own scripts for the search, the relaxations and the size correction", "known_error": "As it's run here, 23 levels of single acceptors were 0.20 eV from measured ones on average, or 48% of their mean depth, and mostly too deep. It gave no value for 1 more, which may be the harder ones. The tests of the method as it's run here weren't blind: the calculation, and our rules for which values count, were refined after results on those cases had been seen, though nothing was fitted to them. With earlier builds and no larger supercell, a blind test missed our pass mark on 15 acceptors, whose depths were 0.20 eV from measured ones on average (75% of the mean depth), and mostly too large. Formation energies were checked only for 8 interstitial 3d metals in Si, and were 0.43 eV (16%) from measured ones on average, and mostly too low.", "formation_energies": "They are VASP's, all raised by 0.01 eV, which is our DFT code's difference from it on single points at a charge of 0, each with its own elements. That is because VASP's PAW files here are lighter."}, "values": {"host_band_gap_in_HSE06_eV": 1.09, "stable_charges": [1, 0, -1], "transition_levels": [{"charges": "+1/0", "above_valence_band_eV": 0.47, "below_conduction_band_eV": 0.63}, {"charges": "0/-1", "above_valence_band_eV": 0.59, "below_conduction_band_eV": 0.5}], "formation_energy_with_fermi_level_at_valence_band_top_eV": {"+1": 3.77, "0": 4.23, "-1": 4.83, "-2": 6.48}, "formation_energy_with_fermi_level_in_mid_gap_eV": 4.23, "growth_for_these_energies": {"favours_the_defect": "most", "chemical_potentials_from_elements_at_0_K_eV": {"La": -2.26, "Si": 0.0}, "in_equilibrium_with": ["the phases into which the crystal would decompose, in its place", "elemental Ge", "elemental Si", "solid La₆Ge₁₁ from the Materials Project"]}, "unpaired_electrons": {"+1": 0, "0": 1, "-1": 0}}, "bader_charges": {"method": "Bader's partition of r²SCAN's density in our DFT code, on VASP's structures and spins, in units of e. They are usually much smaller than formal charges.", "by_the_cell's_charge": {"+1": {"guest": 1.43, "atom_that_it_replaces": 0.34, "nearest_neighbours": [{"element": "Ge", "count": 4, "mean_charge": -0.55, "in_the_perfect_crystal": -0.34}, {"element": "Si", "count": 4, "mean_charge": 0.21, "in_the_perfect_crystal": 0.34}]}, "0": {"guest": 1.45, "atom_that_it_replaces": 0.34, "nearest_neighbours": [{"element": "Ge", "count": 4, "mean_charge": -0.49, "in_the_perfect_crystal": -0.34}, {"element": "Si", "count": 2, "mean_charge": 0.1, "in_the_perfect_crystal": 0.34}]}, "−1": {"guest": 1.47, "atom_that_it_replaces": 0.34, "nearest_neighbours": [{"element": "Ge", "count": 4, "mean_charge": -0.44, "in_the_perfect_crystal": -0.34}, {"element": "Si", "count": 2, "mean_charge": 0.02, "in_the_perfect_crystal": 0.34}]}}}, "second_code": {"method": "Our DFT code repeated the stable states in r²SCAN as single points on VASP's structures and spins, with its own PAW files and its own energies of the elements. It then searched each for a lower electronic state, with the spin free and the atoms held. The structures, the band edges, any change in a larger supercell and any hydrogen-like estimate are taken from the first calculation, so those aren't checked.", "levels_above_valence_band": {"(+1/0)": {"VASP_eV": 0.47, "dft_eV": 0.47, "difference_as_percent_of_the_gap": 0.2}, "(0/−1)": {"VASP_eV": 0.59, "dft_eV": 0.6, "difference_as_percent_of_the_gap": 0.3}}, "formation_energy_from_the_elements_in_mid_gap": {"VASP_eV": 1.97, "dft_eV": 1.97, "difference_as_percent": 0.4}, "search_by_charge": {"+1": "It found no state more than 0.05 eV lower.", "0": "It found no state more than 0.05 eV lower.", "−1": "It found no state more than 0.05 eV lower."}}, "g0w0": {"method": "Our DFT code ran G₀W₀ from r²SCAN, without spin–orbit coupling, on the host's own cell, with a k-mesh of 4×4×4, and on the defect's closed shells, with the supercell's 54 sites and one k-point. A closed shell's quasiparticle gives the level with the atoms held, and our own code corrects that for the cell's size, taking its charge as a point. VASP's energy of the relaxation that follows is added where an electron leaves, and subtracted where one arrives. A level that takes several electrons at once is the mean of its steps. These levels weren't converged in the cell's size or checked against measurements, and a d or f level can depend strongly on the functional from which G₀W₀ starts.", "host's_gap_eV": 1.18, "levels": {"(+1/0)": {"r²SCAN's_level_as_percent_of_HSE06's_gap": 43, "G₀W₀'s_level_above_its_valence_band_eV": 0.57, "as_percent_of_its_gap": 48, "steps": [{"from_charge": 1, "to_charge": 0, "G₀W₀'s_level_with_the_atoms_held_eV": 1.01, "r²SCAN's_relaxation_energy_eV": 0.17, "change_in_a_larger_supercell_eV": -0.27}]}, "(0/−1)": {"r²SCAN's_level_as_percent_of_HSE06's_gap": 54, "G₀W₀'s_level_above_its_valence_band_eV": 0.65, "as_percent_of_its_gap": 55, "steps": [{"from_charge": -1, "to_charge": 0, "G₀W₀'s_level_with_the_atoms_held_eV": 0.64, "r²SCAN's_relaxation_energy_eV": 0.25, "change_in_a_larger_supercell_eV": -0.24}]}}}}, "HSE06": {"method": {"name": "HSE06 supercell at one k-point, with the atoms relaxed from where r²SCAN left them after a search in PBEsol, and corrected for its size, with r²SCAN's changes of energy in a larger supercell of 128 atoms at four k-points", "program": "Our DFT code, after the semilocal runs in VASP 6.6.1, with our own scripts for the search, the relaxations and the size correction", "known_error": "As it's run here, 22 levels of single acceptors were 0.12 eV from measured ones on average, or 29% of their mean depth. It gave no value for 2 more, which may be the harder ones. The tests of the method as it's run here weren't blind: the calculation, and our rules for which values count, were refined after results on those cases had been seen, though nothing was fitted to them."}, "values": {"host_band_gap_eV": 1.09, "stable_charges": [1, 0, -1], "transition_levels": [{"charges": "+1/0", "above_valence_band_eV": 0.46, "below_conduction_band_eV": 0.63}, {"charges": "0/-1", "above_valence_band_eV": 0.53, "below_conduction_band_eV": 0.56}], "capture_of_a_carrier": {"check_of_the_relaxation_energy": {"method": "r²SCAN in VASP, on its own structures, corrected for each cell's size", "in_the_first_supercell_at_one_k_point_eV": 0.19, "in_128_atoms_with_four_k_points_eV": 0.2}, "charge_before": 0, "captures": "electron", "zero_phonon_line_eV": 0.56, "relaxation_energy_eV": 0.25, "mean_phonon_energy_meV": 19, "huang_rhys_factor": 13.3, "classical_barrier_to_nonradiative_capture_eV": 0.09, "emission_peak_if_radiative_eV": 0.31, "emission_width_at_300_K_eV": 0.28}}}, "DD-RSH-CAM": {"method": {"name": "DD-RSH-CAM supercell at one k-point, with the atoms relaxed from where r²SCAN left them after a search in PBEsol, and corrected for its size, with r²SCAN's changes of energy in a larger supercell of 128 atoms at four k-points", "program": "Our DFT code, after the semilocal runs in VASP 6.6.1, with our own scripts for the search, the relaxations and the size correction", "known_error": "As it's run here, 20 levels of single acceptors were 0.53 eV from measured ones on average, or 122% of their mean depth, and mostly too deep. We count that as a miss. It gave no value for 4 more, which may be the harder ones. The tests of the method as it's run here weren't blind: the calculation, and our rules for which values count, were refined after results on those cases had been seen, though nothing was fitted to them."}, "values": {"host_band_gap_eV": 1.01, "stable_charges": [1, 0, -1], "transition_levels": [{"charges": "+1/0", "above_valence_band_eV": 0.41, "below_conduction_band_eV": 0.59}, {"charges": "0/-1", "above_valence_band_eV": 0.51, "below_conduction_band_eV": 0.5}], "capture_of_a_carrier": {"check_of_the_relaxation_energy": {"method": "r²SCAN in VASP, on its own structures, corrected for each cell's size", "in_the_first_supercell_at_one_k_point_eV": 0.25, "in_128_atoms_with_four_k_points_eV": 0.18, "note": "If the defect's level is nearly degenerate, those four can hide a real Jahn–Teller distortion, and that cell's value may itself be too low."}, "doubt": "In r²SCAN a larger supercell with four k-points makes the relaxation energy 28% lower. If the defect's level is nearly degenerate, those four can hide a real Jahn–Teller distortion, and that cell's value may itself be too low. Neither cell's value is known to be right. This capture's own is the first cell's, so it and the distance, Huang–Rhys factor, barrier and emission that go with it can't be trusted. The zero-phonon line doesn't depend on it.", "charge_before": -1, "captures": "hole", "zero_phonon_line_eV": 0.51, "relaxation_energy_eV": 0.21, "mean_phonon_energy_meV": 19, "huang_rhys_factor": null, "classical_barrier_to_nonradiative_capture_eV": null, "emission_peak_if_radiative_eV": null, "emission_width_at_300_K_eV": null}}}}, "formation_energy_from_the_elements_in_mid_gap": {"about": "The guest comes from its element at 0 K, and any atom that it replaces returns to its own, so no compound limits their chemical potentials. The Fermi level is in the middle of HSE06's gap, and each method has its own lowest charge there. The elements have r²SCAN's structures and magnetic orders in each method, but for weak moments and moves worth under 0.05 eV, and any change that r²SCAN found in a larger supercell is added in each. Unless it's noted otherwise, the r²SCAN and rev-vdW-DF2 values are VASP's, shifted by our DFT code's difference from it on single points in r²SCAN. The HSE06 value comes from the same code and supercells as its levels, with no dispersion forces. The rev-vdW-DF2 value comes from single points in VASP on r²SCAN's structures and spins, at each charge within 0.5 eV of the lowest in r²SCAN. HSE06's and rev-vdW-DF2's formation energies haven't been checked against measurements. The charge in mid-gap is 0 in r²SCAN, −1 in HSE06, −1 in rev-vdW-DF2. HSE06's value rests on elemental La, and a hybrid is poorly suited to a metal with partly filled d bands.", "r²SCAN": {"program": "VASP, shifted towards our DFT code", "charge": 0, "energy_eV": 1.97}, "HSE06": {"program": "our DFT code", "charge": -1, "energy_eV": 2.08, "by_charge_with_fermi_level_at_valence_band_top_eV": {"+1": 1.63, "0": 2.1, "−1": 2.63}}, "rev-vdW-DF2": {"program": "VASP, shifted towards our DFT code", "charge": -1, "energy_eV": 1.67}, "agreement": {"on_the_sign": "they agree", "spread_eV": 0.41, "spread_as_percent_of_the_mean_size": 22}}, "explaining_quantities": {"about": "These are for the first supercell, and the charges that came out stable, except those whose energy is only an estimate. Each functional relaxes from the last one's structure, and stops once it's predicted to gain under 8 meV more (16 in r²SCAN, after its first step), so distances may be a few hundredths of an Å off its own minimum, or still the last one's. One k-point can split bonds that should be equal, by as much as 6% for a soft centre in a narrow gap, and so a splitting of that size doesn't show a real distortion. A guest's move off its site may be false too. Orbitals are Kohn–Sham ones at the supercell's one k-point, which misses the band edges, and count from that functional's own valence-band top with no correction for the cell's charge, so they aren't transition levels. The nearest atoms needn't all be bonded.", "host_band_edges_on_r²SCAN's_structure_with_the_mean_potentials_aligned": {"r²SCAN": {"valence_band_top_eV": 0.0, "conduction_band_bottom_eV": 0.78}, "HSE06": {"valence_band_top_eV": -0.21, "conduction_band_bottom_eV": 0.89}}, "host_static_permittivity_in_r²SCAN_principal_values": [13.0, 13.0, 13.0], "r²SCAN": {"moments_and_shares": "within VASP's atomic spheres", "nearest_atoms_of_the_replaced_atom_Å": {"Ge": [2.4, 2.4, 2.41, 2.4]}, "by_charge": {"+1": {"nearest_atoms_Å": {"Ge": [2.78, 2.79, 2.96, 2.96], "Si": [3.32, 3.34, 3.35, 3.36]}, "guest_off_its_site_Å": 1.14, "largest_move_of_a_host_atom_Å": 0.88, "the_cell's_moment_μB": 0, "highest_filled_orbital": {"eV": -0.34, "percent_on_the_guest": 1}, "lowest_empty_orbital": {"eV": 0.82, "percent_on_the_guest": 16}}, "0": {"nearest_atoms_Å": {"Ge": [2.8, 2.9, 2.95, 2.96], "Si": [3.21, 3.23]}, "guest_off_its_site_Å": 1.14, "largest_move_of_a_host_atom_Å": 1.33, "the_cell's_moment_μB": 1, "moment_on_the_guest_μB": 0.06, "highest_filled_orbital": {"eV": 0.37, "percent_on_the_guest": 11}, "lowest_empty_orbital": {"eV": 0.72, "percent_on_the_guest": 12}}, "-1": {"nearest_atoms_Å": {"Ge": [2.79, 2.93, 2.95, 2.98], "Si": [3.12, 3.2, 3.43]}, "guest_off_its_site_Å": 1.15, "largest_move_of_a_host_atom_Å": 1.59, "the_cell's_moment_μB": 0, "highest_filled_orbital": {"eV": 0.28, "percent_on_the_guest": 9}, "lowest_empty_orbital": {"eV": 1.12, "percent_on_the_guest": 20}}}}, "HSE06": {"moments_and_shares": "Hirshfeld's and Voronoi's, in our DFT code", "nearest_atoms_of_the_replaced_atom_Å": {"Ge": [2.4, 2.4, 2.41, 2.4]}, "by_charge": {"+1": {"nearest_atoms_Å": {"Ge": [2.79, 2.8, 3.01, 3.01, 3.48], "Si": [3.31, 3.32, 3.33, 3.34]}, "guest_off_its_site_Å": 1.18, "largest_move_of_a_host_atom_Å": 0.89, "the_cell's_moment_μB": 0, "highest_filled_orbital": {"eV": -0.36, "percent_on_the_guest": 13}, "lowest_empty_orbital": {"eV": 1.19, "percent_on_the_guest": 7}}, "0": {"nearest_atoms_Å": {"Ge": [2.79, 2.89, 2.99, 2.99], "Si": [3.2, 3.21, 3.49]}, "guest_off_its_site_Å": 1.18, "largest_move_of_a_host_atom_Å": 1.32, "the_cell's_moment_μB": 1, "moment_on_the_guest_μB": 0.08, "highest_filled_orbital": {"eV": 0.46, "percent_on_the_guest": 7}, "lowest_empty_orbital": {"eV": 1.05, "percent_on_the_guest": 7}}, "-1": {"nearest_atoms_Å": {"Ge": [2.81, 2.95, 2.96, 2.98], "Si": [3.11, 3.16, 3.42]}, "guest_off_its_site_Å": 1.17, "largest_move_of_a_host_atom_Å": 1.59, "the_cell's_moment_μB": 0, "highest_filled_orbital": {"eV": 0.31, "percent_on_the_guest": 6}, "lowest_empty_orbital": {"eV": 1.48, "percent_on_the_guest": 11}}}}, "DD-RSH-CAM": {"moments_and_shares": "Hirshfeld's and Voronoi's, in our DFT code", "nearest_atoms_of_the_replaced_atom_Å": {"Ge": [2.4, 2.4, 2.41, 2.4]}, "by_charge": {"+1": {"nearest_atoms_Å": {"Ge": [2.8, 2.82, 2.99, 2.99, 3.45, 3.46], "Si": [3.29, 3.3, 3.31, 3.32]}, "guest_off_its_site_Å": 1.2, "largest_move_of_a_host_atom_Å": 0.91, "the_cell's_moment_μB": 0, "highest_filled_orbital": {"eV": -0.39, "percent_on_the_guest": 2}, "lowest_empty_orbital": {"eV": 1.12, "percent_on_the_guest": 7}}, "0": {"nearest_atoms_Å": {"Ge": [2.81, 2.89, 3.0, 3.01], "Si": [3.18, 3.19, 3.47, 3.47]}, "guest_off_its_site_Å": 1.21, "largest_move_of_a_host_atom_Å": 1.33, "the_cell's_moment_μB": 1, "moment_on_the_guest_μB": 0.08, "highest_filled_orbital": {"eV": 0.44, "percent_on_the_guest": 7}, "lowest_empty_orbital": {"eV": 1.02, "percent_on_the_guest": 7}}, "-1": {"nearest_atoms_Å": {"Ge": [2.82, 2.95, 2.97, 2.99], "Si": [3.09, 3.14, 3.42]}, "guest_off_its_site_Å": 1.2, "largest_move_of_a_host_atom_Å": 1.6, "the_cell's_moment_μB": 0, "highest_filled_orbital": {"eV": 0.29, "percent_on_the_guest": 6}, "lowest_empty_orbital": {"eV": 1.4, "percent_on_the_guest": 9}}}}}, "structure": {"host": {"relaxed_in": "r²SCAN", "relaxed_by": "our DFT code", "cell": {"a": 5.547}, "sites": [["Ge", "4a", 0, 0, 0], ["Si", "4c", 0.25, 0.25, 0.25]], "starting_structure": "a calculated one from the Materials Project"}, "defect_in_r²SCAN": {"supercell_vectors_Å": [[-8.32, 0.0, 8.32], [0.0, 8.32, 8.32], [-8.32, 8.32, 0.0]], "the_16_nearest_atoms_from_the_guest_by_charge_Å": {"+1": [["Ge", -1.94, 0.52, 1.92], ["Ge", 1.92, 0.59, -1.94], ["Ge", 1.19, -2.42, 1.23], ["Ge", -1.25, -2.4, -1.2], ["Si", 2.86, 1.68, -0.01], ["Si", -0.02, 1.68, -2.89], ["Si", -0.07, 1.67, 2.9], ["Si", -2.92, 1.66, 0.04], ["Ge", 1.31, 2.96, 1.37], ["Ge", -1.39, 2.96, -1.34], ["Si", 2.68, -1.22, 2.73], ["Si", -2.75, -1.22, -2.7], ["Si", 2.82, -1.33, -2.83], ["Si", -2.92, -1.3, 2.91], ["Ge", 4.12, 0.19, 1.41], ["Ge", -1.43, 0.19, -4.14]], "0": [["Ge", -1.97, 0.37, 1.95], ["Ge", 1.91, 1.01, -1.93], ["Ge", 0.99, -2.38, 1.44], ["Ge", -1.47, -2.36, -1.01], ["Si", 2.64, 1.81, 0.26], ["Si", -0.27, 1.8, -2.66], ["Si", -0.3, 1.69, 3.07], ["Si", -3.09, 1.68, 0.28], ["Ge", 1.08, 3.05, 1.63], ["Ge", -1.65, 3.04, -1.11], ["Si", 2.47, -1.24, -2.48], ["Si", 2.46, -1.16, 2.95], ["Si", -2.98, -1.16, -2.48], ["Ge", 3.89, 0.27, 1.63], ["Ge", -1.66, 0.27, -3.91], ["Si", -0.27, 4.48, 0.24]], "-1": [["Ge", -2.02, 0.34, 1.89], ["Ge", 0.8, -2.34, 1.57], ["Ge", -1.66, -2.27, -0.91], ["Ge", 1.82, 1.34, -1.94], ["Si", 2.41, 1.95, 0.37], ["Si", -0.5, 1.91, -2.52], ["Si", 2.25, -1.04, -2.37], ["Si", -0.54, 1.77, 3.14], ["Ge", 0.87, 3.17, 1.76], ["Si", -3.26, 1.76, 0.41], ["Ge", -1.89, 3.15, -1.0], ["Si", 2.25, -1.06, 3.05], ["Ge", 3.66, 0.39, 1.72], ["Si", -3.18, -1.05, -2.38], ["Ge", -1.86, 0.39, -3.8], ["Si", 2.28, -3.77, 0.38]]}}}, "notes": {"on all the methods": ["Charges from +1 to −2 were calculated, in a supercell of 54 atoms whose images lie 11.8 Å apart. There, at one mean-value k-point, away from Γ, VASP relaxed 54 defect structures with PBEsol, and then, with r²SCAN, the best at each charge that the defect held. A relaxation stops, often at its first step in the second functional, once it is predicted to gain under 4 meV more in the first or 8 meV in the second (16 after its first step), and that gain is counted. One that runs out of steps may have up to 50 meV left. The size correction (after Kumagai and Oba) uses a static permittivity of 13.0. Of the structures in PBEsol, 36 began from random distortions, at charges of +1, 0 and −1. Where PBEsol left other forms near the best there, the lowest few were relaxed in r²SCAN too. Last, four in PBEsol began from the best structure of a nearby charge. That stage found no clearly lower state that is counted. Since the first supercell's size can decide between close structures, four more of them, at charges of 0 and −1, were relaxed in r²SCAN in a larger one too. No clearly lower state came of that.", "This La has no valence electron left to give once the defect's charge is −1, so at +1 the further holes are on the host's atoms.", "At a charge of +1 and 0 the larger supercell changed the energy by far more than is usual, so the two cells may have relaxed to different structures, and the energies and levels there are less sure.", "Only the nearest neighbours are listed, so longer bonds may be left out.", "Every value leaves out spin–orbit coupling, which in r²SCAN narrows the host's gap by 0.06 eV (7%).", "The host was relaxed with its symmetry kept. On a coarser k-mesh that both codes took, VASP's gap with the supercell's PAW files differs from our DFT code's in HSE06 by +0.009 eV (+0.9%), and in DD-RSH-CAM by +0.058 eV (+5.8%). The conduction-band bottom is set by our DFT code's gap, so depths below it from VASP's cells would change by as much against VASP's own.", "DD-RSH-CAM's share of exact exchange comes from the electronic permittivity in r²SCAN, and wasn't made self-consistent. Fitted to the screening in the random-phase approximation on r²SCAN's bands, its inverse range is 1.22 Å⁻¹.", "The search can still miss a lower structure. In 91 settled defects of a random sample, twelve further random starting structures at each charge that they held lowered the least energy at some Fermi level by over 0.1 eV in 11, in r²SCAN's first supercell. The median of those falls was 0.4 eV (17% of the gap), and the largest 1.9 eV. Counting unstable charges too, 27 of 424 states fell by over 0.1 eV. This record's values include no such further random structures.", "To scale any error here, 0.1 eV is 9.1% of this crystal's gap in HSE06. The tests and other runs of ours that the methods' notes cite mostly used earlier builds of the programs."], "on r²SCAN": ["Aligned by the mean electrostatic potential, HSE06's valence-band top lies 0.21 eV below r²SCAN's, and its conduction-band bottom 0.11 eV above r²SCAN's, whose gap is 0.78 eV with the supercell's settings. Unless it is said below, a deep level stays put while those edges move, so its depth changes by that edge's shift.", "With r²SCAN, VASP also relaxed the states that are stable or nearly so in a larger supercell, of 128 atoms whose images lie 15.7 Å apart, and corrected them likewise. That changed their energies by +0.99 eV at +1, +0.72 eV at 0 and +0.47 eV at −1. In that cell they and the perfect crystal were last relaxed with four k-points in place of one, which by itself changed their energies by up to 0.44 eV. The results include those changes, while the structures and the relaxation that follows a capture are the first cell's. Any other charge takes the change of the nearest one that was repeated. Counting from the valence-band top, the first cell alone gave (+1/0) at 0.74 eV; (0/−1) at 0.84 eV. A still larger cell might move (+1/0), (0/−1) and the formation energy by up to as much again, either way.", "At a charge of −1, it has 4 Ge at 2.79 to 2.98 Å and 2 Si at 3.12 to 3.20 Å, where Si had 4 Ge at 2.40 Å, and lies 1.1 Å off the site, and one Ge atom has moved 1.6 Å away from the defect's site, and two Ge have formed a bond of 2.77 Å. At a charge of 0, with one unpaired electron and 50% of the atoms' spin on two Ge and one La, it has 4 Ge at 2.80 to 2.96 Å and 2 Si at 3.22 Å, where Si had 4 Ge at 2.40 Å, and lies 1.1 Å off the site, and one Ge atom has moved 1.3 Å away from the defect's site, and two Ge have formed a bond of 2.77 Å. At a charge of +1, it has 4 Ge at 2.78 to 2.96 Å and 4 Si at 3.32 to 3.36 Å, where Si had 4 Ge at 2.40 Å, and lies 1.1 Å off the site, and 2 Ge atoms have moved 0.8 to 0.9 Å away from the defect's site.", "These energies put the crystal 14 meV per atom above its competing phases of other formulas, which is within the functional's error, so it is taken as level with them, which narrows the chemical potentials' range or fixes them.", "At a charge of −1 the defect can capture a hole from the valence-band top, which frees 0.60 eV. The atoms then move, by 4.5 amu^½ Å in mass-weighted distance, and give 0.25 eV to phonons. By the forces that set off that motion, the phonons' mean energy is 19 meV. Any error in HSE06's gap passes into these energies. In our tests of an earlier version of this method in GaN, emission peaks were 0.15 to 0.9 eV too low, or 4 to 26% of its gap. In r²SCAN a larger supercell with four k-points makes the relaxation energy 28% lower. If the defect's level is nearly degenerate, those four can hide a real Jahn–Teller distortion, and that cell's value may itself be too low. Neither cell's value is known to be right. This capture's own is the first cell's, so it and the distance, Huang–Rhys factor, barrier and emission that go with it can't be trusted. The zero-phonon line doesn't depend on it.", "Where La has a partly filled d or f shell, its levels are less sure, since r²SCAN misplaces such a shell.", "The supercell's shape and volume were held, and the strain around this La reaches its images, so the formation energies may be too high or too low.", "At a charge of −2, where it isn't stable, the last carriers may be the band's own, which only so small a cell holds near the defect. The charge 0 is stable by only 0.06 eV, which is within this method's error, so it may not be stable at all.", "The chemical potentials rest on energies at 0 K in r²SCAN, by our DFT code, of the elements, the host and any competing phases, each relaxed within its symmetry and searched for lower magnetic states in small cells. Those phases were picked from lists of known and predicted crystals by earlier calculations and learned potentials' estimates, so one may have been missed. Unmeasured cells that seem to be only the host with a little of the guest weren't counted.", "The potentials depend on a compound of which our lists have no measured structure. If it isn't really so stable, the defect would usually cost less."], "on HSE06": ["Our DFT code then relaxed the perfect cell and four of the defect's structures in HSE06, on the same lattice. The perfect cell's atoms hardly moved. The valence-band top is the perfect cell's highest level, moved by HSE06's step from its k-point to the true top, and the gap of 1.1 eV is HSE06's by our DFT code.", "At each structure's end our DFT code searched for a lower electronic state, with the net spin free. The atoms were held in that search, so it can miss a state that is lower only once they have moved. For the states that count it found none more than 0.03 eV lower.", "With r²SCAN, VASP also relaxed the states that are stable or nearly so in a larger supercell, of 128 atoms whose images lie 15.7 Å apart, and corrected them likewise. That changed their energies by +0.99 eV at +1, +0.72 eV at 0 and +0.47 eV at −1. In that cell they and the perfect crystal were last relaxed with four k-points in place of one, which by itself changed their energies by up to 0.44 eV. HSE06 wasn't run in that cell, and its energies at those charges are given the same changes. A still larger cell might move a level by up to as much again, either way. Any other charge takes the change of the nearest one that was repeated.", "As the Fermi level rises through the gap, the defect's charge goes from +1 to 0, then −1. (+1/0) lies 0.46 eV above the valence-band top and 0.63 eV below the conduction-band bottom. (0/−1) lies 0.53 eV above the valence-band top and 0.56 eV below the conduction-band bottom.", "Counting from the valence-band top, the study from r²SCAN's energies, in the same gap, has (+1/0) at 0.47 eV; (0/−1) at 0.60 eV.", "At a charge of −1, it has 4 Ge at 2.81 to 2.98 Å and 3 Si at 3.11 to 3.42 Å, where Si had 4 Ge at 2.40 Å, and lies 1.2 Å off the site, and one Ge atom has moved 1.6 Å away from the defect's site, and two Ge have formed a bond of 2.78 Å. At a charge of 0, with one unpaired electron and 45% of the atoms' spin on two Ge, one La and one Si, it has 4 Ge at 2.79 to 2.99 Å and 2 Si at 3.20 Å, where Si had 4 Ge at 2.40 Å, and lies 1.2 Å off the site, and one Ge atom has moved 1.3 Å away from the defect's site, and two Ge have formed a bond of 2.78 Å. At a charge of +1, it has 4 Ge at 2.79 to 3.01 Å and 4 Si at 3.31 to 3.34 Å, where Si had 4 Ge at 2.40 Å, and lies 1.2 Å off the site, and 2 Ge atoms have moved 0.8 to 0.9 Å away from the defect's site.", "The defect's own relaxation in HSE06 gained 0.01 eV at +1, 0.01 eV at 0, 0.01 eV at −1 and 0.01 eV at −2.", "At a charge of 0 the defect can capture an electron from the conduction-band bottom, which frees 0.56 eV. The atoms then move, by 4.8 amu^½ Å in mass-weighted distance, and give 0.25 eV to phonons, so the emission peaks at 0.31 eV. By the forces that set off that motion, the phonons' mean energy is 19 meV, and so the Huang–Rhys factor is 13. That makes the band 0.16 eV wide at half its height in the cold, and 0.28 eV at 300 K. The two states' parabolas cross 0.09 eV up, which is the classical barrier to capture without light. Any error in HSE06's gap passes into these energies. Stiff modes rule the phonons' mean energy, so the Huang–Rhys factor is a lower bound. This hybrid's light, as it's calculated here, wasn't checked against measurement.", "Where La has a partly filled d or f shell, its levels are less sure, since its starting structures and spins come from semilocal functionals, and a hybrid too can misplace such a shell.", "The charge 0 is stable by only 0.04 eV, which is within this method's error, so it may not be stable at all."], "on DD-RSH-CAM": ["Our DFT code then relaxed the perfect cell and four of the defect's structures in DD-RSH-CAM, on the same lattice. The perfect cell's atoms hardly moved. The valence-band top is the perfect cell's highest level, moved by DD-RSH-CAM's step from its k-point to the true top, and the gap of 1.0 eV is DD-RSH-CAM's by our DFT code. DD-RSH-CAM's share of exact exchange falls from 100% at short range to 8% at long range, which is the inverse of the crystal's electronic permittivity, and is half way between at 0.4 Å.", "At each structure's end our DFT code searched for a lower electronic state, with the net spin free. The atoms were held in that search, so it can miss a state that is lower only once they have moved. For the states that count it found none more than 0.03 eV lower.", "With r²SCAN, VASP also relaxed the states that are stable or nearly so in a larger supercell, of 128 atoms whose images lie 15.7 Å apart, and corrected them likewise. That changed their energies by +0.99 eV at +1, +0.72 eV at 0 and +0.47 eV at −1. In that cell they and the perfect crystal were last relaxed with four k-points in place of one, which by itself changed their energies by up to 0.44 eV. DD-RSH-CAM wasn't run in that cell, and its energies at those charges are given the same changes. A still larger cell might move a level by up to as much again, either way. Any other charge takes the change of the nearest one that was repeated.", "As the Fermi level rises through the gap, the defect's charge goes from +1 to 0, then −1. (+1/0) lies 0.41 eV above the valence-band top and 0.59 eV below the conduction-band bottom. (0/−1) lies 0.51 eV above the valence-band top and 0.50 eV below the conduction-band bottom.", "Counting from the valence-band top, the study from r²SCAN's energies, in HSE06's gap of 1.1 eV, has (+1/0) at 0.47 eV; (0/−1) at 0.60 eV. That puts (+1/0) 0.63 eV and (0/−1) 0.50 eV below HSE06's conduction-band bottom.", "At a charge of −1, it has 4 Ge at 2.82 to 2.99 Å and 3 Si at 3.09 to 3.42 Å, where Si had 4 Ge at 2.40 Å, and lies 1.2 Å off the site, and one Ge atom has moved 1.6 Å away from the defect's site, and two Ge have formed a bond of 2.77 Å. At a charge of 0, with one unpaired electron and 43% of the atoms' spin on two Ge, one La and one Si, it has 4 Ge at 2.81 to 3.01 Å and 2 Si at 3.18 Å, where Si had 4 Ge at 2.40 Å, and lies 1.2 Å off the site, and one Ge atom has moved 1.3 Å away from the defect's site, and two Ge have formed a bond of 2.77 Å. At a charge of +1, it has 4 Ge at 2.80 to 2.99 Å and 4 Si at 3.29 to 3.32 Å, where Si had 4 Ge at 2.40 Å, and lies 1.2 Å off the site, and 2 Ge atoms have moved 0.8 to 0.9 Å away from the defect's site.", "The defect's own relaxation in DD-RSH-CAM gained 0.03 eV at +1, 0.03 eV at 0, 0.02 eV at −1 and 0.02 eV at −2.", "At a charge of −1 the defect can capture a hole from the valence-band top, which frees 0.51 eV. The atoms then move, by 4.8 amu^½ Å in mass-weighted distance, and give 0.21 eV to phonons. By the forces that set off that motion, the phonons' mean energy is 19 meV. Any error in DD-RSH-CAM's gap passes into these energies. This hybrid's light, as it's calculated here, wasn't checked against measurement. In r²SCAN a larger supercell with four k-points makes the relaxation energy 28% lower. If the defect's level is nearly degenerate, those four can hide a real Jahn–Teller distortion, and that cell's value may itself be too low. Neither cell's value is known to be right. This capture's own is the first cell's, so it and the distance, Huang–Rhys factor, barrier and emission that go with it can't be trusted. The zero-phonon line doesn't depend on it.", "Where La has a partly filled d or f shell, its levels are less sure, since its starting structures and spins come from semilocal functionals, and a hybrid too can misplace such a shell.", "The charge 0 is stable by only 0.05 eV, which is within this method's error, so it may not be stable at all."]}, "run_times": ["HSE06 single point, with a search for lower states, in our DFT code (54 atoms): 113 s on 8 vCPUs (AMD EPYC).", "HSE06 relaxation, with a search for lower states, in our DFT code (54 atoms): 66 s on 8 vCPUs (AMD EPYC).", "HSE06 band edges of the host in our DFT code (2 atoms): 5 s on 16 vCPUs (AMD EPYC).", "HSE06 relaxation, with a search for lower states, in our DFT code, 4 runs (54 atoms): 11 to 26 s each on one H200.", "DD-RSH-CAM single point, with a search for lower states, in our DFT code (54 atoms): 104 s on 8 vCPUs (AMD EPYC).", "DD-RSH-CAM relaxation, with a search for lower states, in our DFT code (54 atoms): 64 s on 8 vCPUs (AMD EPYC).", "DD-RSH-CAM band edges of the host in our DFT code (2 atoms): 7 s on 16 vCPUs (AMD EPYC).", "DD-RSH-CAM relaxation, with a search for lower states, in our DFT code, 4 runs (54 atoms): 23 to 32 s each on one H200.", "HSE06 single point, with a search for lower states, in our DFT code (54 atoms): 16 s on one H100.", "DD-RSH-CAM single point, with a search for lower states, in our DFT code (54 atoms): 14 s on one H200.", "HSE06 single point of a reference in our DFT code, 2 runs (2 to 4 atoms): 7 to 62 s each on 8 vCPUs (AMD EPYC).", "r²SCAN single point, with a search for lower states, in our DFT code, 4 runs (54 atoms): 33 to 116 s each on 8 vCPUs (AMD EPYC, Intel Xeon).", "r²SCAN single point of a reference in our DFT code, 2 runs (2 to 4 atoms): 2 to 9 s each on 8 vCPUs (AMD EPYC, Intel Xeon).", "G₀W₀ of the host in our DFT code (2 atoms): 7 s on 16 vCPUs (AMD EPYC).", "G₀W₀ of a doped supercell in our DFT code, 2 runs (54 atoms): 81 to 238 s each on 16 vCPUs (Intel Xeon)."]}